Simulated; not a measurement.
{"formula": "VNi4Al", "space_group": "C2/m", "property": "relaxed structure and formation energy", "method": {"name": "r²SCAN", "program": "dft", "known_error": "On alloys and other crystals with few anions or none in our tests, it missed measured formation enthalpies by 0.05 eV per atom and volumes by 1.5% on average. Its competing phases and elements may have used any of our builds. Put on one zero, their energies agreed within 0.13 meV per atom in nine of ten, but about one magnetic run in fifty ended in another state."}, "notes": ["A learned potential took the relaxation's first steps, and DFT finished it. No distortion of lower symmetry was looked for, except any that an order of spins or orbitals brings, so the crystal may be unstable against one.", "The hull is built from a list of measured and predicted phases of these elements, in the same method. Most of those were relaxed by a learned potential and then loosely by DFT, which in a few left the potential's cell as it was.", "In our tests the cohesive energies of 22 transition metals missed by 0.4 eV per atom on average, and a compound carries its elements' errors in proportion.", "The states at the Fermi level are averaged over about 0.1 eV.", "A label such as Ni1 counts that element's sites, in the structure's order.", "The formation energy is relative to bcc V, ferromagnetic fcc Ni and fcc Al.", "Our list of phases has no other structure of this formula, so none was compared."], "values": {"formation_energy_eV_per_atom": -0.315, "energy_above_hull_meV_per_atom": 66, "cohesive_energy_eV_per_atom": 4.79, "band_gap_eV": 0.0, "states_at_fermi_level_per_eV_per_atom": 0.71, "unenhanced_sommerfeld_coefficient_mJ_per_K2_per_mol_of_atoms": 1.67, "density_g_per_cm3": 7.73, "volume_Å3_per_atom": 11.2, "magnetic_order": "none", "dimensions_of_bonding": 3, "is_polar": false, "nearest_neighbours_Å": {"Ni–Al": 2.45, "Ni–Ni": 2.47, "V–Ni": 2.47}, "neighbours": {"V": "10 Ni (4 at 2.47, 4 at 2.50 and 2 at 2.55 Å) and 2 V at 2.59 Å [cuboctahedron]", "Ni1": "7 Ni at 2.47 to 2.59 Å, 2 Al at 2.49 Å and 3 V (2 at 2.50 and 1 at 2.55 Å) [cuboctahedron]", "Ni2": "3 Al (2 at 2.45 and 1 at 2.61 Å), 2 V at 2.47 Å and 7 Ni (4 at 2.49, 1 at 2.57 and 2 at 2.59 Å) [cuboctahedron]", "Al": "10 Ni (4 at 2.45, 4 at 2.49 and 2 at 2.61 Å) and 2 Al at 2.59 Å [cuboctahedron]"}, "shortest_distances_of_other_pairs_Å": {"V–Al": 3.35}, "lowest_mixture_of_other_formulas": [{"formula": "VNi6Al", "space_group": "P4/mmm", "share_of_atoms": 0.444, "formation_energy_eV_per_atom": -0.349, "structure_is_by_analogy": true}, {"formula": "VNi2", "space_group": "Immm", "share_of_atoms": 0.333, "formation_energy_eV_per_atom": -0.226, "structure_is_from": "the Materials Project"}, {"formula": "NiAl", "space_group": "Pm-3m", "share_of_atoms": 0.222, "formation_energy_eV_per_atom": -0.676, "structure_is_from": "the Materials Project"}], "energy_above_that_mixture_meV_per_atom": 66}, "structure": {"cell": {"a": 8.436, "b": 2.589, "c": 6.706, "beta": 113.42}, "sites": [["V", "2a", 0, 0, 0], ["Ni", "4i", 0.3299, 0, 0.1667], ["Ni", "4i", 0.3377, 0, 0.6665], ["Al", "2c", 0, 0, 0.5]], "relaxed_in": "r²SCAN", "before_relaxation": {"source": "a calculated one from the Alexandria database", "space_group": "C2/m", "cell": {"a": 8.508, "b": 2.627, "c": 6.773, "beta": 113.45}, "sites": [["V", "2a", 0, 0, 0], ["Ni", "4i", 0.33, 0, 0.1666], ["Ni", "4i", 0.338, 0, 0.6666], ["Al", "2c", 0, 0, 0.5]]}}, "notes_on_the_results": {"notes": ["No lower state came from starting with parallel or opposed spins. The first, coarse run had moments, which died in the relaxation."]}, "run_times": {"relaxation_and_ground_state": ["The learned potential PET-OMat, first guess at the structure, which DFT may not use (6 atoms): 7 s on 4 vCPUs (AMD EPYC).", "r²SCAN single point, 10 runs (6 atoms): from 9 s (540 k-points, light settings) to 67 s (525 k-points, spin-polarised, light settings) on 4 vCPUs (Intel Xeon), summing to 4.5 min.", "r²SCAN single point, 5 runs (12 atoms, spin-polarised, light settings): from 9 s (270 k-points) to 26 s (288 k-points) on 16 vCPUs, summing to 1.7 min.", "r²SCAN relaxation, 2 runs (6 atoms, 600 k-points, spin-polarised, 6 steps): 15 to 70 s each on 16 vCPUs.", "r²SCAN single point with band energies (6 atoms, 735 k-points, bands at 860 k-points): 14 s on 16 vCPUs (Intel Xeon).", "Together these used 72 vCPU-minutes."]}}